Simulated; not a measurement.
{"formula": "Sc6CuSn2", "space_group": "P-62m", "property": "relaxed structure and formation energy", "method": {"name": "r²SCAN", "program": "dft", "known_error": "On alloys and other crystals with few anions or none in our tests, it missed measured formation enthalpies by 0.05 eV per atom and volumes by 1.5% on average. Its competing phases and elements may have used any of our builds. Put on one zero, their energies agreed within 0.13 meV per atom in nine of ten, but about one magnetic run in fifty ended in another state."}, "notes": ["A learned potential took the relaxation's first steps, and DFT finished it. No distortion of lower symmetry was looked for, except any that an order of spins or orbitals brings, so the crystal may be unstable against one.", "The values with spin–orbit coupling rest on a further run, with no atom moved and the spins started along c. All the others leave it out.", "The hull is built from a list of measured and predicted phases of these elements, in the same method. Most of those were relaxed by a learned potential and then loosely by DFT, which in a few left the potential's cell as it was.", "In our tests the cohesive energies of 22 transition metals missed by 0.4 eV per atom on average, and a compound carries its elements' errors in proportion.", "The states at the Fermi level are averaged over about 0.1 eV.", "A label such as Sc1 counts that element's sites, in the structure's order.", "The formation energy is relative to hcp Sc (ferromagnetic in r²SCAN, unlike the real metal; the moments lower that metal by about 40 meV per Sc atom), fcc Cu and grey Sn.", "Our list of phases has no other structure of this formula, so none was compared.", "r²SCAN puts grey tin, the reference for Sn, about 0.1 eV per atom too far below white tin, the metal (against the real difference in Mehl et al., arXiv:2010.07168). So a metal's formation energy can be about 0.1 eV too high for each Sn atom, as our fit to measured intermetallics also finds, with a wide scatter. That changes its energy above the hull only where elemental Sn is a competing phase.", "r²SCAN can give a metal moments that are too large, or that the real one lacks, and can choose the wrong order."], "structure": {"cell": {"a": 7.863, "c": 3.772}, "sites": [["Sc", "3f", 0.4, 0, 0], ["Sc", "3g", 0.7571, 0, 0.5], ["Cu", "1a", 0, 0, 0], ["Sn", "2d", "1/3", "2/3", 0.5]], "relaxed_in": "r²SCAN", "before_relaxation": {"source": "a calculated one from the Alexandria database", "space_group": "P-62m", "cell": {"a": 8.017, "c": 3.637}, "sites": [["Sc", "3f", 0.3923, 0, 0], ["Sc", "3g", 0.7514, 0, 0.5], ["Cu", "1a", 0, 0, 0], ["Sn", "2d", "1/3", "2/3", 0.5]]}}, "values": {"formation_energy_eV_per_atom": -0.489, "energy_above_hull_meV_per_atom": 27, "cohesive_energy_eV_per_atom": 4.33, "band_gap_eV": 0.0, "states_at_fermi_level_per_eV_per_atom": 0.63, "unenhanced_sommerfeld_coefficient_mJ_per_K2_per_mol_of_atoms": 1.5, "density_g_per_cm3": 4.69, "volume_Å3_per_atom": 22.44, "magnetic_order": "ferromagnetic", "kind_of_order_is_decided_in_this_method": true, "net_moment_μB_per_formula_unit": 4.41, "formation_energy_with_spin_orbit_eV_per_atom": -0.49, "band_gap_with_spin_orbit_eV": 0.0, "states_at_fermi_level_with_spin_orbit_per_eV_per_atom": 0.64, "dimensions_of_bonding": 3, "is_polar": false, "nearest_neighbours_Å": {"Sc–Cu": 2.68, "Sc–Sn": 3.04}, "neighbours": {"Sc1": "4 Sn at 3.05 Å, 1 Cu at 3.15 Å and 6 Sc (4 at 3.33 and 2 at 3.38 Å)", "Sc2": "2 Cu at 2.68 Å (89° apart), 2 Sn at 3.04 Å and 8 Sc (2 at 3.31, 4 at 3.33 and 2 at 3.38 Å)", "Cu": "9 Sc (6 at 2.68 and 3 at 3.15 Å)", "Sn": "9 Sc (3 at 3.04 and 6 at 3.05 Å)"}, "shortest_distances_of_other_pairs_Å": {"Cu–Cu": 3.77, "Sn–Sn": 3.77}, "lowest_mixture_of_other_formulas": [{"formula": "Sc5Sn3", "space_group": "P6_3/mcm", "share_of_atoms": 0.444, "formation_energy_eV_per_atom": -0.753, "structure_is_from": "the Materials Project"}, {"formula": "Sc2Cu", "space_group": "Pnma", "share_of_atoms": 0.333, "formation_energy_eV_per_atom": -0.205, "structure_is_by_analogy": true}, {"formula": "Sc3Sn", "space_group": "P6_3/mmc", "share_of_atoms": 0.222, "formation_energy_eV_per_atom": -0.509, "structure_is_from": "the Materials Project"}], "energy_above_that_mixture_meV_per_atom": 27}, "run_times": {"relaxation_and_ground_state": ["The learned potential PET-MAD, first guess at the structure, which DFT may not use (9 atoms): 22 s on 4 vCPUs (AMD EPYC).", "r²SCAN single point, 10 runs: from 16 s (9 atoms, 275 k-points, light settings) to 60 s (9 atoms, 624 k-points, spin-polarised) on 4 vCPUs (AMD EPYC), summing to 5.7 min.", "r²SCAN single point, 4 runs (spin-polarised): from 18 s (9 atoms, 637 k-points) to 1.7 min (18 atoms, 312 k-points) on 16 vCPUs (AMD EPYC), summing to 3.8 min.", "r²SCAN relaxation, 4 runs (spin-polarised): from 26 s (9 atoms, 250 k-points, 6 steps) to 1.7 min (18 atoms, 312 k-points, 4 steps) on 16 vCPUs (AMD EPYC), summing to 4.2 min.", "r²SCAN single point, 2 runs (9 atoms, 275 k-points, spin-polarised, light settings): 2.2 to 4.8 min each on 4 vCPUs (AMD EPYC).", "r²SCAN single point, 2 runs (18 atoms, spin-polarised, light settings): 1.9 min (150 k-points) and 4.8 min (216 k-points) on 16 vCPUs (AMD EPYC).", "r²SCAN single point with band energies (9 atoms, 624 k-points, bands at 128 k-points, spin-polarised): 49 s on 16 vCPUs (AMD EPYC).", "r²SCAN single point with density of states (9 atoms, 128 k-points, 1,024-point k-mesh for the density of states, spin-polarised): 9 s on 16 vCPUs (AMD EPYC).", "r²SCAN+SOC single point with density of states (9 atoms, 128 k-points, 1,024-point k-mesh for the density of states): 47 s on 16 vCPUs (AMD EPYC).", "Together these used 5.3 vCPU-hours."]}}